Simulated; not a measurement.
{"material": "ZnO with Mg on 16.7% of the cation sites, as a (0001) film at +3% biaxial strain", "series": ["ZnO with 8 Mg on cation sites, in a cell of 48 formula units, as a film: the strain changes", "ZnO with n Mg on cation sites, in a cell of 48 formula units, as a film at +3% strain: the number n changes"], "method": "Plane-wave PAW DFT in our DFT code, with static nuclei, in a neutral periodic cell of 48 formula units, Zn40Mg8O48. Structures were searched with the learned potential PET-MAD, which also proposed the steps, and relaxed on r²SCAN+rVV10's forces at the k-point (¼, ¼, ¼). Values in r²SCAN, PBEsol and LDA are each relaxed again in that functional, on its own lattice, and HSE06's are single points on the r²SCAN+rVV10 structures. Energies, gaps and charges are taken on four k-points that include Γ, after a search for lower electronic states, which also tries spin in the main method, and in the others if the gap is narrow. A gap is between the last filled and the first empty level there, a defect's included. The smooth cutoff is centred at 570 eV, or 510 eV in HSE06. The film is a bulk cell with no surfaces, whose plane is held at this strain from the same composition's stress-free wurtzite phase (positive is tensile). Its height is free. The cations are in one fixed quasi-random arrangement. Coordinations are Hoppe's effective ones, with their weighted bond lengths. The layered structure is the wurtzite's own cell, relaxed with each column's mean buckling held at zero, so it needn't be a minimum. Two cells' levels are lined up by the mean electrostatic potential at their O atoms. There is no vibrational, surface or interface energy.", "known_errors": ["The checks against measurements give mean differences, for r²SCAN+rVV10 unless another method is named. Our marks were set beforehand. A value's is in brackets, and changes between compositions or stresses have to be within 50% of their size, with 80% going the right way.", "The lattice constant a, against AlScN and GaScN films: 0.8% off on 13 values (mark 1%); the changes are 31% off; 9 of 9 go the right way. This met our marks.", "The ratio c/a, against AlScN, AlBN, GaScN and ZnMgO films: 0.9% off on 20 values (mark 1.5%); the changes are 33% off; 12 of 12 go the right way. This met our marks.", "The HSE06 gap, against AlScN, AlBN, AlYN and ZnMgO films: 12% off on 13 values (mark 10%); the changes are 39% off; 7 of 8 go the right way. This missed our marks.", "The dopant's share past which rock salt is lower than wurtzite, against where it first appears in films: 33% off on 4 values (mark 25%). This missed our marks. It's 49% against 35 to 40% in AlScN, 37% against 58% in ZnMgO, and 19% against 30% in AlCrN.", "Other dopants weren't checked, nor the effects of vacancies or strain.", "VASP's r²SCAN+rVV10 differs by 1% on 7 energies (of 339 meV per formula unit on average).", "In undoped crystals, on 33 energies (of 350 meV per formula unit on average), the differences from the RPA are 3% for r²SCAN+rVV10, 5% for r²SCAN, 9% for PBEsol, 6% for LDA and 4% for HSE06.", "A doped cell's stress-free phases are searched twice, the second time harder. So a lower form may remain.", "Another quasi-random arrangement of the dopants changed 36 energies between phases by 5% on average, and 27 meV per formula unit at most."], "energy_over_the_wurtzite_phase_meV_per_formula_unit": {"layered hexagonal (held flat)": {"r²SCAN+rVV10": 82.6, "r²SCAN": 89.5, "PBEsol": 91.4, "LDA": 94.7, "HSE06": 121.7, "methods_agree_on_the_sign": "yes"}}, "lowest_of_these": {"r²SCAN+rVV10": "wurtzite", "r²SCAN": "wurtzite", "PBEsol": "wurtzite", "LDA": "wurtzite", "HSE06": "wurtzite"}, "changes": {"from": "ZnO with Mg on 16.7% of the cation sites, as a (0001) film at 0% biaxial strain", "the layered hexagonal (held flat) phase's energy over the wurtzite phase's, in meV per formula unit": {"r²SCAN+rVV10": -143.0, "r²SCAN": -136.1, "PBEsol": -130.0, "LDA": -144.5, "HSE06": -138.9, "methods_agree_on_the_sign": "yes"}, "the wurtzite phase's gap, in eV": {"r²SCAN+rVV10": 0.02, "r²SCAN": 0.01, "PBEsol": 0.01, "LDA": 0.02, "HSE06": 0.0, "methods_agree_on_the_sign": "too close to tell"}, "the wurtzite phase's last filled and first empty levels, in eV": {"HSE06": [-0.13, -0.13]}}, "phases": {"wurtzite": {"search": "PET-MAD relaxed 17 starts, of which 17 kept this phase, and r²SCAN+rVV10 refined 1.", "r²SCAN+rVV10": {"a_A": 3.329, "c_A": 4.99, "c_over_a": 1.499, "mean_u": 0.3997, "least_and_most_buckling_of_a_column_A": [0.5, 0.51], "volume_per_cation_site_A3": 23.94, "by_element": {"Zn": {"coordination": 4.0, "bond_A": 1.989, "bader_charge_e": 1.28}, "Mg": {"coordination": 4.0, "bond_A": 1.983, "bader_charge_e": 1.74}, "O": {"coordination": 4.0, "bond_A": 1.988, "bader_charge_e": -1.36}}, "mean_stress_in_the_plane_GPa": 5.7}, "r²SCAN": {"a_A": 3.338, "c_A": 5.015}, "PBEsol": {"a_A": 3.333, "c_A": 5.02}, "LDA": {"a_A": 3.291, "c_A": 4.957}, "gap_eV": {"r²SCAN+rVV10": 1.64, "r²SCAN": 1.68, "PBEsol": 1.12, "LDA": 1.23, "HSE06": 2.96}}, "layered hexagonal (held flat)": {"r²SCAN+rVV10": {"a_A": 3.329, "c_A": 4.557, "c_over_a": 1.369, "mean_u": 0.5, "least_and_most_buckling_of_a_column_A": [0.0, 0.0], "volume_per_cation_site_A3": 21.86, "by_element": {"Zn": {"coordination": 3.8, "bond_A": 1.961, "bader_charge_e": 1.3}, "Mg": {"coordination": 4.3, "bond_A": 1.981, "bader_charge_e": 1.74}, "O": {"coordination": 3.9, "bond_A": 1.965, "bader_charge_e": -1.38}}, "mean_stress_in_the_plane_GPa": -8.7}, "r²SCAN": {"a_A": 3.338, "c_A": 4.583}, "PBEsol": {"a_A": 3.333, "c_A": 4.598}, "LDA": {"a_A": 3.291, "c_A": 4.531}, "gap_eV": {"r²SCAN+rVV10": 1.93, "r²SCAN": 1.96, "PBEsol": 1.39, "LDA": 1.53, "HSE06": 3.27}, "last_filled_and_first_empty_levels'_shifts_from_the_wurtzite_phase_eV": {"HSE06": [0.09, 0.4]}}}, "r²SCAN+rVV10_structure_of_the_wurtzite_phase": {"cell_A": [[9.986, 0.0, 0.0], [0.0, 11.53, 0.0], [0.0, 0.0, 9.981]], "fractional_positions": {"Zn": "0.0000 0.9998 0.9992; 0.1666 0.2497 0.9991; 0.9994 0.1665 0.2499; 0.1656 0.4165 0.2497; 0.9995 0.9996 0.4996; 0.1665 0.2503 0.5000; 0.0001 0.1674 0.7493; 0.1690 0.4173 0.7496; 0.0017 0.5006 0.9999; 0.1659 0.7505 0.9999; 0.0002 0.6673 0.2500; 0.1644 0.9164 0.2499; 0.9989 0.4987 0.5002; 0.1658 0.7508 0.5004; 0.0000 0.6670 0.7486; 0.1669 0.9172 0.7497; 0.3332 0.9998 0.0028; 0.5006 0.2508 0.0002; 0.3332 0.1683 0.2498; 0.5021 0.4161 0.2528; 0.5001 0.2490 0.4997; 0.3339 0.1650 0.7502; 0.3343 0.4989 0.0042; 0.4983 0.7514 0.0004; 0.5023 0.9162 0.2505; 0.5010 0.7499 0.5009; 0.4981 0.9159 0.7498; 0.8329 0.2488 0.9998; 0.6676 0.1648 0.2503; 0.6669 0.9991 0.5025; 0.8332 0.2507 0.5002; 0.6663 0.1677 0.7496; 0.8338 0.4177 0.7524; 0.6645 0.4993 0.0006; 0.8353 0.7508 0.0002; 0.8331 0.9167 0.2499; 0.6690 0.5006 0.5012; 0.8324 0.7493 0.4996; 0.6671 0.6670 0.7522; 0.8349 0.9160 0.7498", "Mg": "0.3332 0.0001 0.4971; 0.4991 0.4164 0.7477; 0.3328 0.6691 0.2500; 0.3320 0.5002 0.4979; 0.3323 0.6658 0.7509; 0.6665 0.0000 0.9972; 0.8330 0.4160 0.2473; 0.6663 0.6672 0.2474", "O": "0.9994 0.0003 0.1991; 0.1661 0.2501 0.1989; 0.9997 0.1666 0.4500; 0.1658 0.4165 0.4495; 0.0002 0.0005 0.6995; 0.1675 0.2500 0.7002; 0.0000 0.1665 0.9490; 0.1679 0.4168 0.9500; 0.9998 0.5004 0.1995; 0.1662 0.7504 0.1993; 0.9997 0.6661 0.4503; 0.1661 0.9169 0.4496; 0.0004 0.4997 0.7003; 0.1670 0.7503 0.7005; 0.0003 0.6667 0.9485; 0.1672 0.9171 0.9498; 0.3334 0.0000 0.2036; 0.5010 0.2501 0.2002; 0.3330 0.1670 0.4494; 0.5006 0.4169 0.4538; 0.3330 0.9995 0.6958; 0.4996 0.2496 0.6998; 0.3338 0.1662 0.9504; 0.4990 0.4167 0.9466; 0.3343 0.5007 0.2048; 0.4996 0.7502 0.2000; 0.3330 0.6672 0.4492; 0.5007 0.9167 0.4506; 0.3340 0.5008 0.6963; 0.4996 0.7489 0.7011; 0.3327 0.6656 0.9504; 0.4990 0.9173 0.9497; 0.6671 0.9995 0.1959; 0.8331 0.2494 0.1997; 0.6671 0.1655 0.4503; 0.8332 0.4164 0.4461; 0.6667 0.9997 0.7032; 0.8333 0.2512 0.6999; 0.6663 0.1667 0.9495; 0.8335 0.4168 0.9531; 0.6666 0.5001 0.2001; 0.8335 0.7501 0.1999; 0.6665 0.6664 0.4464; 0.8328 0.9164 0.4499; 0.6671 0.5003 0.7013; 0.8330 0.7497 0.6993; 0.6665 0.6672 0.9531; 0.8335 0.9168 0.9493"}}, "run_times": ["one phase's search with PET-MAD, and its r²SCAN+rVV10 relaxations in our DFT code (96 atoms): 92 s on 4 vCPUs (AMD EPYC).", "one phase's search with PET-MAD, and its r²SCAN+rVV10 relaxations in our DFT code (96 atoms): 80 s on 8 vCPUs (AMD EPYC).", "one phase's r²SCAN+rVV10 relaxations in our DFT code as a clamped film, with starts and steps from PET-MAD (96 atoms): 123 s on 8 vCPUs (AMD EPYC).", "one route's r²SCAN+rVV10 relaxations and elastic bands in our DFT code, with starts and steps from PET-MAD (96 atoms): 1,340 s on 8 vCPUs (Intel Xeon).", "r²SCAN+rVV10 single points in our DFT code, with a search for lower electronic states and Bader charges (96 atoms): 566 s on 8 vCPUs (Intel Xeon).", "the phases, bands and saddle relaxed again in r²SCAN, in our DFT code, with steps from PET-MAD (96 atoms): 1,100 s on 8 vCPUs (Intel Xeon).", "r²SCAN single points in our DFT code, with a search for lower electronic states (96 atoms): 370 s on 8 vCPUs (Intel Xeon).", "the phases, bands and saddle relaxed again in PBEsol, in our DFT code, with steps from PET-MAD (96 atoms): 339 s on 8 vCPUs (AMD EPYC).", "PBEsol single points in our DFT code, with a search for lower electronic states (96 atoms): 68 s on 8 vCPUs (AMD EPYC).", "the phases, bands and saddle relaxed again in LDA, in our DFT code, with steps from PET-MAD (96 atoms): 332 s on 8 vCPUs (AMD EPYC).", "LDA single points in our DFT code, with a search for lower electronic states (96 atoms): 100 s on 8 vCPUs (AMD EPYC).", "HSE06 single points in our DFT code, with a search for lower electronic states (96 atoms): 2,126 s on 16 vCPUs (Intel Xeon)."]}